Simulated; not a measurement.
{"formula": "Pt2Sc2O7", "space_group": "Fd-3m", "property": "band gap", "method": {"name": "HSE06, without phonons or spin–orbit coupling, but for the values that name the coupling", "program": "dft", "known_error": "We have no test on such crystals, and in our tests on nine compounds of Pd, Pt or Ir without moments, none an oxide, fluoride or chloride, HSE06 missed the measured gap by 0.3 eV on average, either way."}, "notes": ["If this gap lies between the filled and the empty d levels of Pt, excitations within that shell can absorb light far below it.", "HSE06's band edges were sought on its k-mesh, at points where the ground state's bands lie at or near their edges, and where its own levels pointed to a narrower gap. So a place that symmetry doesn't fix is usually taken from those bands, and is only rough.", "The change that spin–orbit coupling makes to the gap is from HSE06 made self-consistent with it.", "Coordinates of k are in the reciprocal axes of the conventional cell."], "values": {"band_gap_eV": 3.56, "gap_type": "indirect", "valence_top_at": "X", "conduction_bottom_at": "Γ", "least_direct_gap_eV": 4.06, "least_direct_gap_at": "near k = (0.44, 0, 0)", "band_gap_with_spin_orbit_eV": 3.49, "least_direct_gap_with_spin_orbit_eV": 3.85}, "structure": {"origin_choice": 2, "cell": {"a": 9.86}, "sites": [["Pt", "16c", 0, 0, 0], ["Sc", "16d", 0.5, 0.5, 0.5], ["O", "8b", 0.375, 0.375, 0.375], ["O", "48f", 0.3486, 0.125, 0.125]], "relaxed_in": "r²SCAN", "starting_structure": "a calculated one from the Materials Project"}, "ground_state": {"method": "r²SCAN", "program": "dft", "energy_above_hull_meV_per_atom": 0, "band_gap_eV": 2.18, "band_gap_with_spin_orbit_eV": 2.12, "magnetic_order": "none"}, "run_times": {"this_property": ["HSE06 single point with band energies, 2 runs (22 atoms, bands at 1 k-point): 20 s (16 k-points) and 44 s (4×4×4 k-mesh) on 16 vCPUs (AMD EPYC).", "HSE06+SOC single point with band energies (22 atoms, 16 k-points, bands at 1 k-point): 92 s on 32 vCPUs (AMD EPYC).", "Together these used 66 vCPU-minutes."]}}